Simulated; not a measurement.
{"formula": "Tl2HfSe3", "space_group": "P2_1/m", "property": "point defect", "of": {"defect": "interstitial Hf"}, "method": {"name": "HSE06 supercell at one k-point, with the atoms held where r²SCAN+rVV10 left them after a search in PBEsol, and corrected for its size", "program": "VASP 6.6.1, with our DFT code for the band gap and the permittivities, our DFT code for the step to the valence-band top, our DFT code for the search for higher spins, and pydefect 0.10.1 for the correction", "known_error": "This sort of defect wasn't checked systematically, but donors' levels deeper than 0.1 eV were 0.3 eV from measured ones on average, and anion vacancies' 0.5 eV. Any check of this hybrid's levels against measurement, here or in the notes, used r²SCAN's step from the supercell's highest filled level to the valence-band top. None was repeated with the hybrid's own step, which is used here. That step is calculated in our DFT code, and is taken to be the same in VASP."}, "notes": ["Charges from +4 to −2 were calculated, in a supercell of 48 atoms whose images lie 11.3 Å apart. There, at one mean-value k-point, away from Γ, VASP relaxed 19 defect structures with PBEsol, and then, with r²SCAN+rVV10, the best at each charge that the defect held. A relaxation stops, often at its first step in the second functional, once it is predicted to gain under 4 meV more in the first or 8 meV in the second, and that gain is counted. One that runs out of steps may have up to 50 meV left. The size correction (after Kumagai and Oba) uses a static permittivity of 21 to 29 by axis.", "The remaining notes are on the crystal's structure and ground state.", "Without spin–orbit coupling, a narrow gap in r²SCAN+rVV10 of a compound of Sb, Te, Hg or Tl can be too wide as well as too narrow.", "With spin–orbit coupling a gap in r²SCAN+rVV10 is usually too narrow, so it needn't be nearer the real one than the gap without."], "caution": "Some of these results are doubtful; see the notes after them.", "values": {"host_band_gap_eV": 1.02, "stable_charges": [4, 3, 2, 1, 0], "further_charges_may_be_stable": true, "transition_levels": [{"charges": "+4/+3", "above_valence_band_eV": 0.17, "below_conduction_band_eV": 0.85}, {"charges": "+3/+2", "above_valence_band_eV": 0.42, "below_conduction_band_eV": 0.61}, {"charges": "+2/+1", "above_valence_band_eV": null, "below_conduction_band_eV": null}, {"charges": "+1/0", "above_valence_band_eV": null, "below_conduction_band_eV": null}]}, "structure": {"cell": {"a": 8.146, "b": 3.882, "c": 10.623, "beta": 97.39}, "sites": [["Tl", "2e", 0.0639, 0.25, 0.1587], ["Tl", "2e", 0.7504, 0.25, 0.5038], ["Hf", "2e", 0.4101, 0.25, 0.8345], ["Se", "2e", 0.1307, 0.25, 0.69], ["Se", "2e", 0.4526, 0.25, 0.2891], ["Se", "2e", 0.6913, 0.25, 0.0139]], "relaxed_in": "r²SCAN+rVV10", "starting_structure": "a measured one from the Crystallography Open Database"}, "ground_state": {"method": "r²SCAN+rVV10", "program": "our DFT code", "energy_above_hull_meV_per_atom": 0, "magnetic_order": "none"}, "notes_on_the_results": {"notes": ["VASP then ran HSE06 on seven of the defect's structures and on the perfect cell, with the atoms held. Those are the states that were stable in r²SCAN or might become so, with any other spin that lay lowest in PBEsol but that neither of the two could hold, and the hybrid hasn't tested any other charge. The valence-band top is the perfect cell's highest level, moved by HSE06's own step from its k-point to the true top, and the gap of 1.0 eV is HSE06's by our DFT code. These values leave out spin–orbit coupling, which narrows the ground state's gap by 0.13 eV. The step from the perfect cell's highest filled level to the valence-band top is 0.38 eV, by two HSE06 runs in our DFT code on r²SCAN+rVV10's structures: the perfect supercell at its one k-point, and the crystal's own cell on a k-mesh. Having only one k-point shifts that level, usually downwards through the exact exchange, and counting the step from it cancels that error.", "A carrier is widely spread in the hybrid. In so small a cell its exchange with itself and the size correction then make its level too deep, so that isn't settled.", "As the Fermi level rises through the gap, the defect's charge goes from +4 to +3, then +2, then +1, then 0. (+4/+3) lies 0.17 eV above the valence-band top and 0.85 eV below the conduction-band bottom. (+3/+2) lies 0.42 eV above the valence-band top and 0.61 eV below the conduction-band bottom. (+2/+1) isn't settled, and came out 0.81 eV above the valence-band top and 0.22 eV below the conduction-band bottom. (+1/0) isn't settled: at a charge of 0, a further electron may well be held like the one before it, but this method can't show by how much. It isn't known whether the defect can turn negative.", "Counting from the valence-band top, the study from r²SCAN+rVV10's energies, in the same gap, has (+4/+3) at 0.11 eV; (+3/+2) at 0.37 eV; (+2/+1) at 0.90 eV; (+1/0) not settled.", "At a charge of +4, it has 4 Se at 2.53 to 2.67 Å, and 2 Tl atoms have moved 0.6 to 0.7 Å away from it. At a charge of +3, with one unpaired electron and 76% of the atoms' spin on two Hf, it has 4 Se at 2.58 to 2.69 Å and 1 Hf at 3.06 Å. At a charge of +2, it has 4 Se at 2.60 to 2.67 Å, 1 Hf at 3.03 Å and 2 Tl at 3.15 Å. At a charge of +1, with one unpaired electron and 49% of the atoms' spin on one Hf and one Tl, it has 4 Se at 2.62 to 2.69 Å, 1 Hf at 3.04 Å and 2 Tl at 3.11 Å, and 2 Tl atoms have moved 0.6 to 0.7 Å away from it.", "Where a closed shell's last filled and first empty orbitals lay close in energy and were at least partly localised, our DFT code relaxed it in r²SCAN+rVV10 both without spin and as a triplet. For the charge of +2, where they lay 0.49 eV apart, the triplet lies 0.37 eV higher than the closed shell once the spread carriers have moved with the band edges (0.17 eV higher before). For the charge of 0, where they lay 0.16 eV apart, the triplet lies 0.14 eV higher than the closed shell once the spread carriers have moved with the band edges (0.06 eV lower before). So the spin at 0 is unsure in r²SCAN+rVV10. Our DFT code then ran HSE06 on both spins, each held at its own structure in r²SCAN+rVV10. In HSE06 the triplet at +2 is 0.22 eV higher than the closed shell. At the closed shell's structure instead, the triplet lies 0.31 eV higher than the closed shell. In HSE06 the triplet at 0 is 0.05 eV lower than the closed shell. That is too near for HSE06 to settle the spin. At the closed shell's structure instead, the triplet lies 0.02 eV higher than the closed shell. No state with opposed spins and no net moment was sought.", "At a charge of +1 a carrier has a wide orbital, which in so small a cell gains up to 0.10 eV too much by exchange with itself, so it may be bound that much less.", "Where Hf has a partly filled d or f shell, its levels are less sure, since its structures and spins come from semilocal functionals, and a hybrid too can misplace such a shell. That near the valence-band top, and at so high a charge, (+4/+3) may not lie in the gap at all, given the error of the correction for the cell's size.", "These further numbers aren't settled. By HSE06's own states, at +4, +3, +2, +1, 0 and −1, (+1/0) lies 0.02 eV inside the conduction band. The energy of so spread an electron depends on the cell. At its one k-point, the perfect crystal's lowest empty level lies 0.46 eV above the conduction-band bottom, and the electron gains up to 0.10 eV by exchange with itself.", "Each charge's spin was chosen at a k-point that splits degenerate levels, and in PBEsol unless another came close there or a triplet was run as above, so a higher one may be the true one. Only its likeliest places were calculated, so a lower one may have been missed. Only the nearest neighbours are listed, so longer bonds may be left out."]}, "run_times": {"this_property": ["Our DFT code, r²SCAN single point, 2 runs (12 atoms): 16 s (30 k-points) and 35 s (120 k-points) on 4 vCPUs (AMD EPYC).", "Our DFT code, r²SCAN single point with band energies (12 atoms, 72 k-points, bands at 137 k-points): 18 s on 16 vCPUs (AMD EPYC).", "Our DFT code, r²SCAN single point with band energies (12 atoms, 72 k-points, bands at 28 k-points): 30 s on 4 vCPUs (AMD EPYC).", "Our DFT code, HSE06 single point with band energies (12 atoms, 48 k-points, bands at 1 k-point): 3.3 min on 16 vCPUs (AMD EPYC).", "Our DFT code, r²SCAN single point with band energies (12 atoms, 70 k-points, bands at 4 k-points): 19 s on 4 vCPUs (AMD EPYC).", "Our DFT code, r²SCAN DFPT Γ-point phonons, permittivity and Born charges with their ground state (12 atoms, 72 k-points, 270-point k-mesh for the density and further k-points of its own for the field's response): 11 s on one H100 GPU.", "pydefect, finite-size charge corrections, 31 runs: 2 to 3 s each on 4 vCPUs, summing to 68 s.", "Our DFT code, r²SCAN+rVV10 relaxation of a supercell's atoms, to compare its spins, 4 runs (49 atoms, 1 k-point): from 64 s (3 steps) to 3.4 min (spin-polarised, 4 steps) on 4 vCPUs (Intel Xeon), summing to 9.2 min.", "Our DFT code, HSE06 single point of a supercell, to compare its spins, 6 runs (49 atoms, 1 k-point): from 63 s to 9.9 min (spin-polarised) on 4 vCPUs (Intel Xeon), summing to 27 min.", "Our DFT code, HSE06 single point of the perfect supercell for the step to the valence-band top (48 atoms, 1 k-point): 13 s on 16 vCPUs (Intel Xeon).", "Our DFT code, HSE06 single point with band edges for the step to the valence-band top (12 atoms, 63 k-points): 18 s on 16 vCPUs (Intel Xeon).", "Its runs, timed or not, include those on the perfect crystal, and the semilocal search for the defect's structures."]}}